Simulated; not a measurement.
{"material": "amorphous Si₉₃La₇ oxynitride with 63% N", "family": "silicate glasses and oxynitrides", "design": {"base": "Si", "second": "La", "second_percent": 7, "third": null, "third_percent": 0, "fourth": null, "fourth_percent": 0, "nitrogen": 63}, "nominal_atomic_percent": {"La": 2.81, "N": 37.74, "O": 22.17, "Si": 37.29}, "method": "One cell of this glass, which learned potentials quenched from the melt and DFT then relaxed. One cell's values scatter about the glass's. Springs kept the hot anions from pairing. So fast a quench leaves more disorder than a real glass has, and the composition may really crystallise or unmix. VASP then calculated the cells in r²SCAN+rVV10 at one k-point, without spin. A cell counts as relaxed if no force is over 0.15 eV/Å. A learned potential proposes how the ions follow a strain or a field, and directions in which it slides are pinned. That can leave one cell's modulus a fifth too high. The moduli are Voigt's averages, an upper bound. Neighbours are counted within 1.32 times the cation's usual distance to its three nearest anions, and their means are over the cations. The mean bond length averages each kind of bond's median. The formation energy is from the elements' crystals and molecules, whose runs had their own cutoff and k-meshes, with no correction. The electrons' responses are plain r²SCAN's. The spectrum is of independent electrons on a finer mesh, with the empty bands raised by HSE06's shift. Tauc's line is fitted where α is 30,000 to 200,000 per cm, and no gap is given where it ends well below the cells' lowest transitions. The index is at 633 nm, from ε∞ in a finite field, with that spectrum's dispersion.", "check_against_measurements": {"summary": "Against measurements on dense films and bulk glasses of oxides and oxynitrides, this method's mean error, and its root-mean-square error in a change, were: density 1% low and 5% (45 cases); Young's modulus 18% low and 21% (29 cases); index 1% high and 3% (34 cases); dielectric constant κ 3% low and 37% (76 cases); Tauc gap 13% low and 23% (31 cases, and 1 with no value). Over amorphous materials of all sorts, they were 1% high and 2% for 50 bond lengths, and 1% high and 13% for 53 coordination numbers. No formation energy or thermal conductivity was compared.", "properties": {"density": {"bar": "met", "least_change_taken_as_resolved": "12%"}, "Young's modulus": {"bar": "missed, with an error in a change of 21% (23% among films), against a bar of 11% and 64% for predicting no change", "least_change_taken_as_resolved": "26%"}, "refractive index": {"bar": "missed, with an error in a change of 4.1% among films, against a bar of 3.5% and 19% for predicting no change", "least_change_taken_as_resolved": "7%"}, "dielectric constant κ": {"bar": "missed, with an error in a change of 37% (45% among films), against a bar of 15% and 90% for predicting no change", "least_change_taken_as_resolved": "57%"}, "Tauc gap": {"bar": "missed, with an error in a change of 23%, against a bar of 9% and 39% for predicting no change", "least_change_taken_as_resolved": "26%"}, "mean bond length": {"bar": "missed, with an error in a change of 2.7% among films, against a bar of 2% and 22% for predicting no change", "least_change_taken_as_resolved": "4%"}, "mean coordination number": {"bar": "missed, with an error in a change of 13% (15% among films), against a bar of 10% and 69% for predicting no change", "least_change_taken_as_resolved": "17%"}}}, "atoms_in_the_cell": {"La": 3, "N": 37, "O": 23, "Si": 37}, "density_g_per_cm3": 3.095, "youngs_modulus_gpa": 174.067, "mean_coordination": 4.25, "mean_bond_length_angstrom": 1.818, "formation_energy_ev_per_atom": -1.797, "bulk_modulus_gpa": 112.001, "shear_modulus_gpa": 70.133, "failures": [], "structure_from_the_learned_potential": {"cubic_cell_side_angstrom": 10.799, "positions_angstrom": {"La": [[0.552, 2.251, 8.224], [3.104, 8.369, 9.889], [7.12, 8.867, 8.293]], "N": [[1.198, 8.609, 7.885], [5.284, 9.907, 10.261], [5.523, 9.005, 5.896], [10.558, 4.659, 1.313], [9.889, 2.764, 6.233], [4.035, 5.096, 10.171], [10.256, 6.715, 6.459], [4.496, 5.378, 2.311], [7.88, 9.398, 4.59], [3.003, 2.518, 8.551], [8.2, 3.842, 10.57], [7.382, 2.444, 8.709], [0.839, 0.157, 1.34], [5.047, 7.425, 8.482], [2.139, 0.54, 6.741], [7.515, 7.366, 6.505], [6.382, 6.787, 3.913], [2.517, 6.828, 0.895], [5.48, 0.927, 4.438], [9.645, 0.391, 4.802], [7.357, 0.099, 6.738], [3.935, 4.925, 7.74], [7.909, 8.935, 10.722], [3.639, 7.021, 6.06], [6.314, 3.783, 3.689], [9.226, 9.958, 2.202], [8.579, 4.736, 7.631], [4.108, 0.765, 1.57], [8.854, 0.983, 0.184], [7.127, 2.643, 5.978], [3.634, 7.835, 3.328], [0.438, 2.501, 10.623], [5.54, 7.654, 1.26], [5.134, 0.962, 7.222], [8.467, 5.102, 2.511], [8.287, 5.039, 5.19], [2.791, 0.422, 3.625]], "O": [[8.815, 6.396, 0.067], [9.489, 7.803, 8.848], [2.838, 9.376, 1.283], [9.785, 2.845, 3.413], [4.025, 4.739, 4.908], [6.669, 10.387, 1.466], [3.36, 2.285, 5.697], [6.255, 1.771, 0.217], [0.114, 0.268, 9.389], [7.693, 1.28, 3.359], [9.545, 9.388, 6.967], [1.015, 2.014, 4.596], [0.014, 5.047, 4.192], [10.531, 8.564, 0.383], [2.378, 4.088, 1.17], [0.956, 8.531, 2.648], [6.465, 5.242, 9.024], [3.614, 9.349, 7.625], [1.712, 5.041, 6.263], [3.958, 2.808, 3.139], [1.458, 6.967, 4.572], [1.493, 4.523, 9.556], [2.299, 9.216, 5.37]], "Si": [[7.332, 5.223, 3.793], [6.761, 1.651, 7.337], [2.81, 7.792, 4.799], [6.708, 2.222, 4.344], [10.474, 8.105, 7.51], [10.015, 4.404, 2.956], [7.672, 4.19, 8.935], [3.534, 1.645, 7.232], [4.651, 4.193, 3.521], [2.268, 1.197, 5.092], [0.602, 5.911, 5.418], [3.059, 4.141, 9.036], [8.614, 6.102, 6.5], [3.339, 5.338, 6.229], [5.381, 0.441, 0.518], [7.732, 2.179, 10.416], [6.204, 8.903, 0.537], [4.494, 8.091, 7.007], [10.731, 0.974, 0.022], [2.515, 0.077, 1.924], [10.227, 2.033, 4.779], [3.397, 5.368, 0.966], [8.26, 10.361, 0.867], [6.855, 8.044, 5.088], [9.266, 7.865, 10.465], [2.124, 9.627, 6.943], [2.439, 7.966, 2.09], [8.503, 3.673, 6.236], [8.538, 10.671, 3.59], [5.721, 10.742, 5.895], [8.915, 4.978, 0.856], [0.989, 3.955, 0.322], [5.079, 6.974, 2.708], [4.958, 5.755, 8.857], [0.017, 9.481, 1.735], [4.254, 1.232, 3.251], [8.726, 10.244, 5.889]]}}, "structure_relaxed_by_dft": {"cubic_cell_side_angstrom": 10.792, "positions_angstrom": {"La": [[0.548, 2.301, 8.182], [3.124, 8.27, 9.886], [7.125, 8.933, 8.3]], "N": [[1.215, 8.589, 7.924], [5.296, 9.893, 10.238], [5.528, 9.002, 5.89], [10.564, 4.657, 1.316], [9.85, 2.759, 6.238], [3.998, 5.167, 10.155], [10.257, 6.715, 6.467], [4.475, 5.378, 2.308], [7.882, 9.4, 4.58], [3.035, 2.513, 8.578], [8.208, 3.816, 10.574], [7.401, 2.43, 8.697], [0.82, 0.158, 1.3], [5.091, 7.417, 8.467], [2.165, 0.535, 6.76], [7.516, 7.389, 6.506], [6.384, 6.796, 3.894], [2.458, 6.806, 0.937], [5.477, 0.927, 4.417], [9.658, 0.395, 4.783], [7.378, 0.109, 6.715], [3.956, 4.91, 7.73], [7.89, 8.888, 10.738], [3.645, 7.016, 6.072], [6.309, 3.796, 3.676], [9.215, 9.948, 2.198], [8.561, 4.749, 7.632], [4.089, 0.753, 1.55], [8.832, 0.944, 0.161], [7.096, 2.66, 5.972], [3.634, 7.844, 3.333], [0.381, 2.519, 10.581], [5.492, 7.631, 1.231], [5.15, 0.941, 7.219], [8.471, 5.109, 2.515], [8.267, 5.054, 5.195], [2.773, 0.425, 3.62]], "O": [[8.815, 6.355, 0.036], [9.465, 7.802, 8.837], [2.823, 9.359, 1.271], [9.792, 2.849, 3.414], [4.016, 4.742, 4.891], [6.647, 10.361, 1.486], [3.379, 2.282, 5.714], [6.247, 1.763, 0.21], [0.079, 0.31, 9.316], [7.696, 1.298, 3.353], [9.569, 9.388, 6.954], [1.026, 2.043, 4.651], [0.007, 5.046, 4.209], [10.508, 8.535, 0.391], [2.39, 4.054, 1.126], [0.949, 8.558, 2.675], [6.456, 5.197, 9.069], [3.628, 9.33, 7.649], [1.719, 5.028, 6.271], [3.958, 2.801, 3.12], [1.474, 6.951, 4.576], [1.485, 4.512, 9.517], [2.295, 9.205, 5.397]], "Si": [[7.326, 5.235, 3.789], [6.765, 1.651, 7.32], [2.819, 7.789, 4.809], [6.693, 2.235, 4.331], [10.479, 8.102, 7.517], [10.022, 4.408, 2.958], [7.683, 4.177, 8.944], [3.554, 1.64, 7.252], [4.643, 4.191, 3.508], [2.277, 1.196, 5.106], [0.606, 5.909, 5.43], [3.071, 4.144, 9.03], [8.605, 6.117, 6.504], [3.349, 5.331, 6.225], [5.369, 0.434, 0.509], [7.732, 2.161, 10.407], [6.181, 8.882, 0.533], [4.517, 8.087, 7.006], [10.703, 0.979, 10.776], [2.489, 0.076, 1.907], [10.224, 2.041, 4.785], [3.372, 5.372, 0.973], [8.239, 10.334, 0.872], [6.858, 8.049, 5.083], [9.246, 7.838, 10.456], [2.132, 9.617, 6.975], [2.418, 7.967, 2.11], [8.473, 3.683, 6.236], [8.534, 10.674, 3.581], [5.733, 10.733, 5.871], [8.916, 4.96, 0.864], [0.983, 3.945, 0.303], [5.063, 6.975, 2.702], [4.974, 5.755, 8.846], [0.009, 9.475, 1.729], [4.241, 1.222, 3.235], [8.747, 10.238, 5.873]]}}, "run_times": ["melt and quench on the learned potential PET-MAD-S 1.6 (with VASP's single points, to correct its pressure), 6 runs (97 to 102 atoms): 6,657 to 8,002 s each on 4 vCPUs (AMD EPYC).", "r²SCAN+rVV10 relaxation in VASP, 6 runs (97 to 102 atoms): 304 to 510 s each on 16 vCPUs (AMD EPYC, Intel Xeon).", "r²SCAN response to a field in VASP, 4 runs (97 to 102 atoms): 1,018 to 2,304 s each on 16 vCPUs (AMD EPYC).", "r²SCAN+rVV10 force constants in VASP, 4 runs (97 to 102 atoms): 470 to 666 s each on 16 vCPUs (AMD EPYC, Intel Xeon).", "r²SCAN+rVV10 elastic constants in VASP, 6 runs (97 to 102 atoms): 577 to 1,621 s each on 16 vCPUs (AMD EPYC, Intel Xeon).", "HSE06 levels in VASP, 4 runs (97 to 102 atoms): 163 to 215 s each on 16 vCPUs (AMD EPYC).", "r²SCAN optical spectrum in VASP, 4 runs (97 to 102 atoms): 380 to 627 s each on 16 vCPUs (AMD EPYC, Intel Xeon)."]}